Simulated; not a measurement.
{"formula": "Zr", "space_group": "P6_3/mmc", "property": "the elastic constants, and the bulk, shear and Young's moduli", "method": {"name": "small strains, starting from the crystal as relaxed in revTPSS", "program": "VASP 6.6.1", "run_in": "revTPSS", "as_run": ["VASP strained the relaxed crystal, in revTPSS."], "in_general": "The cell is strained slightly along each independent direction, its atoms are relaxed, and the elastic constants are read from the stresses, in the ground state's own method and magnetic order. The moduli are Hill's means for a dense polycrystal at 0 K. They say how a perfect crystal gives at first, and nothing of when it yields or breaks. Our DFT code, VASP or ABINIT gives the forces and stresses, and our own scripts fit the constants to them. Outside our DFT code they also relax the atoms, and they correct VASP's stress for its cutoff."}, "notes": ["VASP strained the relaxed crystal, in revTPSS."], "values": {"bulk_modulus_in_GPa": 99, "shear_modulus_in_GPa": 36, "Young's_modulus_in_GPa": 96}, "structure": {"cell": {"a": 3.207, "c": 5.136}, "sites": [["Zr", "2c", "1/3", "2/3", 0.25]], "relaxed_in": "revTPSS", "starting_structure": "a measured one from the Crystallography Open Database"}, "notes_on_the_results": {"notes": ["Elastic constants in GPa (atoms relaxed under strains of about 2%, x along a and y in the plane of a and b): C₁₁ = 151, C₁₂ = 69.4, C₁₃ = 69.2, C₃₃ = 176, C₄₄ = 26.8.", "A polycrystal, by Hill's mean: bulk modulus 99.2 GPa, shear modulus 35.9 GPa, Young's modulus 96.1 GPa, Poisson's ratio 0.34."]}, "run_times": {"this_calculation": ["The learned potential PET-OMat, finite-difference Hessian to precondition DFT's relaxation, 4 runs (2 atoms): 1 to 9 s each on 4 vCPUs (Intel Xeon), summing to 20 s.", "VASP, revTPSS relaxation in a fixed cell for the elastic constants, 2 runs (2 atoms, 10,000 k-points, 1 step): 60 to 84 s each on 16 vCPUs.", "VASP, revTPSS relaxation in a fixed cell for the elastic constants, 2 runs (2 atoms, 10,000 k-points): 11 min (3 steps) and 17 min (7 steps) on 32 vCPUs (AMD EPYC).", "Together these used 16 vCPU-hours."]}}